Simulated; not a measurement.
{"formula": "Zr2AgAu", "space_group": "P4mm", "property": "electric field gradients and quadrupole couplings", "method": {"name": "r²SCAN", "program": "dft", "known_error": "These runs use's own PAW data, which differ from the ground state's."}, "notes": ["The gradients are for atoms at rest. Vzz is the tensor's principal value of largest size. A coupling is the size of eQVzz/h, for the isotope's tabulated quadrupole moment Q (Stone, IAEA, INDC(NDS)-0833, 2021). A site's number counts its element's sites in the structure's order.", "Spin–orbit coupling is left out, which can move the gradients at and beside Au. In our tests it moved some heavy elements' by next to nothing, and Bi's in Bi₂Se₃ by over half."], "caution": "Some of these results are doubtful; see the notes after them.", "values": {"sites": {"Zr1": {"Vzz_1e21_V_per_m2": 5.18, "asymmetry": 0.0, "isotope": "91Zr", "quadrupole_coupling_size_MHz": 22.1, "highest_NQR_line_MHz": 6.62}, "Zr2": {"Vzz_1e21_V_per_m2": 4.42, "asymmetry": 0.0, "isotope": "91Zr", "quadrupole_coupling_size_MHz": 18.8, "highest_NQR_line_MHz": 5.65}, "Ag": {"Vzz_1e21_V_per_m2": -4.37, "asymmetry": 0.0}, "Au": {"Vzz_1e21_V_per_m2": -17.9, "asymmetry": 0.0, "Vzz_axis": "along c (towards a neighbouring Zr)", "isotope": "197Au", "quadrupole_coupling_size_MHz": 237, "highest_NQR_line_MHz": 118}}}, "structure": {"cell": {"a": 3.512, "c": 6.464}, "sites": [["Zr", "1a", 0, 0, 0], ["Zr", "1b", 0.5, 0.5, 0.2954], ["Ag", "1a", 0, 0, 0.5334], ["Au", "1b", 0.5, 0.5, 0.7727]], "relaxed_in": "r²SCAN", "starting_structure": "a calculated one from the Open Quantum Materials Database"}, "ground_state": {"method": "r²SCAN", "program": "dft", "energy_above_hull_meV_per_atom": 0, "magnetic_order": "none"}, "notes_on_the_results": {"notes": ["By Löwdin's projections in the DFT code, Au's d orbitals hold 9.59 electrons, and dxy + dx²−y² − (dxz + dyz)/2 − dz² is +0.03, with z along the axis of Vzz. These counts move charge from anions to cations, so they compare only between sites with like neighbours, and to about 0.03 electron. A positive imbalance makes Vzz more positive, but uneven p orbitals, which aren't counted, often outweigh it.", "The gradient at Au is less sure than the known error says. Those of linear gold(I) were 11 to 38% too small, and those of square-planar gold(III) up to 1.9 mm/s off, most of all where the measured one is near zero.", "At Zr1, Zr2 and Ag, a coarser mesh of k-points may change the gradient by up to a quarter, or by 0.04 × 10²¹ V/m² where it is small."]}, "run_times": {"this_property": ["r²SCAN single point with electric field gradients (4 atoms, 12,288 k-points): 81 s on 4 vCPUs (Intel Xeon).", "r²SCAN single point with electric field gradients on a coarser k-mesh as a check (4 atoms, 5,054 k-points): 38 s on 4 vCPUs (Intel Xeon).", "r²SCAN single point (4 atoms, 2,700 k-points): 32 s on 4 vCPUs (AMD EPYC).", "Together these used 10 vCPU-minutes."]}}